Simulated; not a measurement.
{"formula": "Cr2Rh5Ge", "space_group": "Pbam", "property": "relaxed structure and formation energy", "method": {"name": "r²SCAN", "program": "dft", "known_error": "On magnetic metals in our tests, it missed measured formation enthalpies by 0.08 eV per atom and volumes by 2% on average. Its competing phases and elements may have used any of our builds. Put on one zero, their energies agreed within 0.13 meV per atom in nine of ten, but about one magnetic run in fifty ended in another state."}, "notes": ["A learned potential took the relaxation's first steps, and DFT finished it. No distortion of lower symmetry was looked for, except any that an order of spins or orbitals brings, so the crystal may be unstable against one.", "The hull is built from a list of measured and predicted phases of these elements, in the same method. Most of those were relaxed by a learned potential and then loosely by DFT, which in a few left the potential's cell as it was.", "In our tests the cohesive energies of 22 transition metals missed by 0.4 eV per atom on average, and a compound carries its elements' errors in proportion.", "The states at the Fermi level are averaged over about 0.1 eV.", "A label such as Rh1 counts that element's sites, in the structure's order.", "The formation energy is relative to antiferromagnetic bcc Cr, fcc Rh and diamond Ge.", "Our list of phases has no other structure of this formula, so none was compared.", "r²SCAN puts the magnetic metals Cr, Fe and Co too low in energy beside many of their compounds, so one that has been made can seem unstable, most of all where that element is among its competing phases. In our tests, the formation energies of CoSb, Co₂P, Zr₂Co, HfCo₂, FeGe, FeSi and Cr₃Si lay about 0.1 to 0.2 eV per atom above measured ones, but those of Pt's alloys with Cr or Fe (CrPt₃, FePt, FePt₃ and Fe₃Pt) lay about as far below.", "r²SCAN can give a metal moments that are too large, or that the real one lacks, and can choose the wrong order."], "structure": {"cell": {"a": 5.313, "b": 10.53, "c": 3.901}, "sites": [["Cr", "4g", 0.1913, 0.1393, 0], ["Rh", "2b", 0, 0, 0.5], ["Rh", "4g", 0.1988, 0.3882, 0], ["Rh", "4h", 0.0548, 0.7455, 0.5], ["Ge", "2d", 0, 0.5, 0.5]], "relaxed_in": "r²SCAN", "before_relaxation": {"source": "a guess, made by putting other elements into another crystal's structure, and relaxing or resizing it with learned potentials", "space_group": "Pbam", "cell": {"a": 5.336, "b": 10.553, "c": 3.885}, "sites": [["Cr", "4g", 0.1948, 0.1376, 0], ["Rh", "2b", 0, 0, 0.5], ["Rh", "4g", 0.2027, 0.3871, 0], ["Rh", "4h", 0.0544, 0.7443, 0.5], ["Ge", "2d", 0, 0.5, 0.5]]}}, "values": {"formation_energy_eV_per_atom": -0.292, "energy_above_hull_meV_per_atom": 7, "cohesive_energy_eV_per_atom": 5.05, "band_gap_eV": 0.0, "states_at_fermi_level_per_eV_per_atom": 0.81, "unenhanced_sommerfeld_coefficient_mJ_per_K2_per_mol_of_atoms": 1.92, "density_g_per_cm3": 10.52, "volume_Å3_per_atom": 13.64, "magnetic_order": "ferromagnetic", "kind_of_order_is_decided_in_this_method": true, "net_moment_μB_per_formula_unit": 4.3, "dimensions_of_bonding": 3, "is_polar": false, "nearest_neighbours_Å": {"Rh–Ge": 2.51, "Cr–Rh": 2.62}, "neighbours": {"Cr": "10 Rh at 2.62 to 2.71 Å and 2 Ge at 2.94 Å [cuboctahedron]", "Rh1": "4 Cr at 2.64 Å, 2 Ge at 2.66 Å and 6 Rh (2 at 2.70 and 4 at 2.78 Å) [cuboctahedron]", "Rh2": "2 Ge at 2.51 Å, 4 Cr (1 at 2.62, 1 at 2.63 and 2 at 2.71 Å) and 6 Rh (2 at 2.76, 2 at 2.78 and 2 at 2.79 Å)", "Rh3": "1 Ge at 2.60 Å, 4 Cr (2 at 2.62 and 2 at 2.64 Å) and 7 Rh at 2.66 to 2.79 Å [cuboctahedron]", "Ge": "8 Rh (4 at 2.51, 2 at 2.60 and 2 at 2.66 Å) and 4 Cr at 2.94 Å [distorted cuboctahedron]"}, "shortest_distances_of_other_pairs_Å": {"Cr–Cr": 3.53, "Ge–Ge": 3.9}, "lowest_mixture_of_other_formulas": [{"formula": "CrRh3", "space_group": "Pm-3m", "share_of_atoms": 0.5, "formation_energy_eV_per_atom": -0.155, "structure_is_from": "the Materials Project"}, {"formula": "Rh2CrGe", "space_group": "I4/mmm", "share_of_atoms": 0.5, "formation_energy_eV_per_atom": -0.443, "structure_is_by_analogy": true}], "energy_above_that_mixture_meV_per_atom": 7}, "notes_on_the_results": {"notes": ["The relaxed crystal is itself among the listed phases, one built by analogy with a form of Fe₂Rh₅Ge."]}, "run_times": {"relaxation_and_ground_state": ["The learned potential PET-OMat, first guess at the structure, which DFT may not use (16 atoms): 11 s on 4 vCPUs (AMD EPYC).", "r²SCAN single point (16 atoms, 48 k-points, spin-polarised): 60 s on 4 vCPUs (Intel Xeon).", "r²SCAN single point (16 atoms, 168 k-points, spin-polarised, light settings): 22 s on 16 vCPUs (AMD EPYC).", "r²SCAN relaxation, 3 runs (spin-polarised): from 17 s (16 atoms, 180 k-points, 5 steps) to 82 s (32 atoms, 120 k-points, 7 steps) on 16 vCPUs (AMD EPYC), summing to 2.8 min.", "r²SCAN single point (16 atoms, 168 k-points, light settings): 35 s on 4 vCPUs (Intel Xeon).", "r²SCAN single point, 17 runs (spin-polarised): from 9 s (16 atoms, 168 k-points, light settings) to 68 s (32 atoms, 84 k-points, light settings) on 16 vCPUs, summing to 8.5 min.", "r²SCAN single point with band energies (16 atoms, 420 k-points, bands at 210 k-points, spin-polarised): 83 s on 16 vCPUs (Intel Xeon).", "Together these used 3.6 vCPU-hours."]}}